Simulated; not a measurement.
{"formula": "ZrTe2S6", "space_group": "C2/m", "property": "effective masses", "method": {"name": "r²SCAN+rVV10 without spin–orbit coupling or phonons, as the bare bands' conductivity masses, averaged over each edge's carriers at 300 K", "program": "The DFT code and BoltzTraP2 26.3.1", "known_error": "In our tests against HSE06 with spin–orbit coupling, r²SCAN's mean masses were 8% off for the electrons of 12 semiconductors and 13% off for the holes of nine, which were mostly too light."}, "notes": ["A carrier's mass is the harmonic mean over directions.", "The distance to the next band is the least at one k-point, among the states within 0.1 eV of the edge.", "Spin–orbit coupling on its heavy atoms can change the masses markedly.", "Coordinates of k are in the reciprocal axes of the conventional cell.", "The remaining notes are on the crystal's structure and ground state.", "Without spin–orbit coupling, a narrow gap in r²SCAN+rVV10 of a compound of Sb, Te, Hg or Tl can be too wide as well as too narrow."], "structure": {"cell": {"a": 12.099, "b": 3.748, "c": 10.623, "beta": 113.85}, "sites": [["Zr", "2a", 0, 0, 0], ["Te", "4i", 0.3335, 0, 0.669], ["S", "4i", -0.0046, 0, 0.24], ["S", "4i", 0.336, 0, 0.4157], ["S", "4i", 0.3385, 0, 0.9173]], "relaxed_in": "r²SCAN+rVV10", "starting_structure": "a calculated one from the Alexandria database"}, "values": {"electron_mass_mₑ": 0.53, "electron_masses_by_direction_mₑ": {"along b": 0.24, "at 14° from [101]": 0.76, "at 6° from [10−1]": 4.5}, "electron_mass_within_layers_mₑ": 0.37, "electron_density_of_states_mass_mₑ": 1.7, "effective_density_of_conduction_states_at_300_K_per_cm3": 5.7e+19, "conduction_bottom_at": "near k = (0.42, 0, −0.22)", "distance_to_the_next_conduction_band_eV": 0.07, "hole_mass_mₑ": 0.5, "hole_masses_by_direction_mₑ": {"at 7° from the normal to the ab plane": 0.21, "along b": 0.91, "at 7° from a": 4.2}, "hole_mass_within_layers_mₑ": 0.34, "hole_density_of_states_mass_mₑ": 1.0, "effective_density_of_valence_states_at_300_K_per_cm3": 2.6e+19, "valence_top_at": "zone-boundary point k = (0, 0, 0.5)", "distance_to_the_next_valence_band_eV": 0.35}, "ground_state": {"method": "r²SCAN+rVV10", "program": "dft", "energy_above_hull_meV_per_atom": 103, "magnetic_order": "none"}, "run_times": {"this_property": ["r²SCAN+rVV10 single point with band energies, 5 runs (9 atoms, 36 k-points): from 6 s (bands at 82 k-points) to 11 s (bands at 320 k-points) on 16 vCPUs (AMD EPYC), summing to 45 s.", "r²SCAN+rVV10 single point with band energies (9 atoms, 36 k-points, bands at 1 k-point): 7 s on 4 vCPUs (AMD EPYC).", "BoltzTraP2, band interpolation and Boltzmann transport (9 atoms, 4 bands, 585 irreducible k-points): 6 s on 4 vCPUs (Intel Xeon).", "Together these used 13 vCPU-minutes."]}}